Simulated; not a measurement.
{"formula": "Cu3Ga3Te4Se2", "space_group": "Cc", "property": "band gap under pressure", "method": {"name": "r²SCAN+rVV10, from cells of slightly less and more volume with the shape and atoms relaxed, at 0 K", "program": "dft", "known_error": "In our tests of r²SCAN on nine mostly stiff crystals without moments, the gap's dE/d ln V was on average 1.0 eV from the measured one and its dE/dP 7 meV per GPa, though a soft crystal's error per GPa can be many times that."}, "notes": ["The slopes leave out spin–orbit coupling, which can change them.", "The remaining notes are on the crystal's structure and ground state.", "r²SCAN+rVV10 puts Cu's and Ag's filled d levels too high, so such a compound's gap is typically 0.6 to 1.1 eV too narrow, and can close.", "With spin–orbit coupling a gap in r²SCAN+rVV10 is usually too narrow, so it needn't be nearer the real one than the gap without."], "caution": "The crystal's structure or ground state is in some doubt; see the notes after the results.", "values": {"gap_slope_with_pressure_meV_per_GPa": 61.4, "gap_slope_with_log_volume_eV": -3.8, "least_direct_gap_slope_with_log_volume_eV": -3.8, "hydrostatic_bulk_modulus_GPa": 61.8}, "structure": {"cell": {"a": 20.266, "b": 8.293, "c": 7.149, "beta": 90.26}, "sites": [["Cu", "4a", 0, 0.1137, 0], ["Cu", "4a", 0.1652, 0.3595, 0.1943], ["Cu", "4a", 0.3195, 0.1232, 0.3523], ["Ga", "4a", 0.1593, 0.1178, 0.674], ["Ga", "4a", 0.3293, 0.3744, 0.8457], ["Ga", "4a", 0.4973, 0.1343, 0.029], ["Te", "4a", 0.0397, 0.3639, 0.1823], ["Te", "4a", 0.2006, 0.3774, 0.852], ["Te", "4a", 0.3676, 0.1191, 0.0253], ["Te", "4a", 0.3738, 0.3661, 0.5049], ["Se", "4a", 0.038, 0.1164, 0.6791], ["Se", "4a", 0.2011, 0.1178, 0.3504]], "relaxed_in": "r²SCAN+rVV10", "starting_structure": "a calculated one from the Alexandria database"}, "ground_state": {"method": "r²SCAN+rVV10", "program": "dft", "energy_above_hull_meV_per_atom": 17, "band_gap_eV": 0.5, "band_gap_with_spin_orbit_eV": 0.36, "magnetic_order": "none"}, "notes_on_the_results": {"notes": ["With 2% less and more volume (steps of 0.02 in ln V), and the shape and atoms relaxed, the pressure changes by +1.30 and −1.18 GPa, which is a bulk modulus of 61.8 GPa. Each 1% of volume changes a by 0.33%, b by 0.34% and c by 0.33%, and the angles too.", "The r²SCAN+rVV10 gap changes by +77 meV when squeezed and by −75 meV when stretched, so dE/d ln V is −3.80 eV and dE/dP is 61.4 meV per GPa.", "The gap stays direct, so the least direct gap has nearly the same slope.", "The remaining notes are on the crystal's structure and ground state.", "The ground state's band edges weren't searched for again with spin–orbit coupling, so its gap with that may be too wide."]}, "run_times": {"this_property": ["r²SCAN+rVV10 relaxation in a fixed cell, 7 runs (24 atoms, 75 k-points): from 63 s (3 steps) to 1.7 min (4 steps) on 16 vCPUs (AMD EPYC), summing to 9.5 min.", "r²SCAN+rVV10 single point with band energies, 3 runs (24 atoms, 48 k-points, bands at 26 k-points): 33 to 44 s each on 16 vCPUs (AMD EPYC), summing to 1.9 min.", "Together these used 3.0 vCPU-hours."]}}